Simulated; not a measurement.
{"formula": "TlMgGaF6", "space_group": "Imma", "property": "refractive index and optical absorption", "method": {"name": "r²SCAN with spin–orbit coupling, by independent particles, with the shift that would give HSE06's gap without the coupling, and without excitons, local fields or phonons", "program": "dft", "known_error": "In our tests it missed 15 measured gaps of compounds of Tl, Pb or Bi by 0.4 eV on average, mostly too low, and eight refractive indices were 4% too high."}, "notes": ["Each transition is smeared by 0.1 eV, which limits how well an onset is placed.", "In our tests on five halides of Tl or Pb, HSE06's gap with the coupling was 0.4 to 1.0 eV narrower than the measured one.", "The remaining notes are on the crystal's structure and ground state.", "Without spin–orbit coupling, the gap in r²SCAN of a halide of Tl or Pb is typically about 10% too narrow.", "With spin–orbit coupling a gap in r²SCAN is usually too narrow, so it needn't be nearer the real one than the gap without."], "structure": {"cell": {"a": 7.143, "b": 7.236, "c": 10.182}, "sites": [["Tl", "4e", 0, 0.25, 0.587], ["Mg", "4c", 0.25, 0.25, 0.25], ["Ga", "4a", 0, 0, 0], ["F", "4e", 0, 0.25, 0.3261], ["F", "4e", 0, 0.25, 0.9361], ["F", "16j", 0.1889, 0.0536, 0.1212]], "relaxed_in": "r²SCAN", "starting_structure": "a calculated one from the Alexandria database"}, "values": {"refractive_index_at_long_wavelengths": 1.56, "electronic_permittivity": 2.43, "refractive_index_at_589_nm": 1.58, "refractive_index_at_589_nm_by_polarisation": {"along a": 1.57, "along b": 1.58, "along c": 1.58}, "birefringence_at_long_wavelengths": 0.007, "birefringence_at_589_nm": 0.008, "abbe_number": 44, "onset_of_direct_absorption_at_1_per_μm_eV": 6.37, "onset_above_band_gap_eV": 0.02, "onset_of_direct_absorption_at_10_per_μm_eV": 6.37, "direct_absorption_at_589_nm_per_μm": 0, "efficiency_of_an_ideal_solar_cell_0.5_μm_thick_by_direct_absorption_percent": 0.0}, "ground_state": {"method": "r²SCAN", "program": "dft", "energy_above_hull_meV_per_atom": 0, "magnetic_order": "none"}, "notes_on_the_results": {"notes": ["Every transition is moved up by 0.81 eV, which without the coupling would make the least direct gap 6.73 eV, as in HSE06. The coupling narrows r²SCAN's least direct gap by 0.35 eV, to 5.57 eV, which the shift makes 6.37 eV. It narrows r²SCAN's band gap by 0.35 eV, and the same change turns the 6.70 eV in HSE06 into 6.35 eV.", "Up to 13 eV, the mean ε₂, smoothed by 0.1 eV, has peaks of 2.5 at 6.6 eV, 3.1 at 7.9 eV, 2.4 at 8.9 eV and 2.3 at 9.6 eV.", "Without the coupling, by the same functional and shift, absorption would reach 1 per μm at 6.73 eV, which is 0.03 eV above its band gap of 6.70 eV; the index at 589 nm would be 1.57; the Abbe number would be 47.4; a film's efficiency would be 0.0%."]}, "run_times": {"this_property": ["r²SCAN single point, 2 runs (18 atoms): 5 s (48 k-points) and 15 s (144 k-points) on 4 vCPUs (AMD EPYC).", "HSE06 single point with band energies (18 atoms, 3×3×3 k-mesh, bands at 7 k-points): 18 s on 16 vCPUs (AMD EPYC).", "r²SCAN+SOC single point with band energies (18 atoms, 48 k-points, with a search for the band edges over many further k-points): 18 s on 16 vCPUs (AMD EPYC).", "r²SCAN+SOC single point with independent-particle optics (18 atoms, 75 k-points, 2,025-point k-mesh for the optics, 276 bands): 8.0 min on 16 vCPUs (AMD EPYC).", "r²SCAN single point with independent-particle optics (18 atoms, 75 k-points, 2,025-point k-mesh for the optics, 138 bands): 60 s on 16 vCPUs (AMD EPYC).", "r²SCAN single point with independent-particle optics (18 atoms, 4×4×4 k-mesh, 138 bands, k·p interpolation between the k-points): 59 s on 4 vCPUs (AMD EPYC).", "Together these used 2.6 vCPU-hours."]}}